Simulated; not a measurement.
{"formula": "Ni5Cu", "space_group": "Cmmm", "property": "relaxed structure and formation energy", "method": {"name": "r²SCAN", "program": "dft", "known_error": "On magnetic metals in our tests, it missed measured formation enthalpies by 0.08 eV per atom and volumes by 2% on average. Its competing phases and elements may have used any of our builds. Put on one zero, their energies agreed within 0.13 meV per atom in nine of ten, but about one magnetic run in fifty ended in another state."}, "notes": ["A learned potential took the relaxation's first steps, and DFT finished it. No distortion of lower symmetry was looked for, except any that an order of spins or orbitals brings, so the crystal may be unstable against one.", "The hull is built from a list of measured and predicted phases of these elements, in the same method. Most of those were relaxed by a learned potential and then loosely by DFT, which in a few left the potential's cell as it was.", "In our tests the cohesive energies of 22 transition metals missed by 0.4 eV per atom on average, and a compound carries its elements' errors in proportion.", "The states at the Fermi level are averaged over about 0.1 eV.", "A label such as Ni1 counts that element's sites, in the structure's order.", "The formation energy is relative to ferromagnetic fcc Ni and fcc Cu.", "r²SCAN can give a metal moments that are too large, or that the real one lacks, and can choose the wrong order."], "structure": {"cell": {"a": 3.497, "b": 10.447, "c": 3.497}, "sites": [["Ni", "2a", 0, 0, 0], ["Ni", "4i", 0, 0.3323, 0], ["Ni", "4j", 0, 0.1687, 0.5], ["Cu", "2c", 0.5, 0, 0.5]], "relaxed_in": "r²SCAN", "before_relaxation": {"source": "a calculated one from the Alexandria database", "space_group": "Cmmm", "cell": {"a": 3.538, "b": 10.572, "c": 3.534}, "sites": [["Ni", "2a", 0, 0, 0], ["Ni", "4i", 0, 0.3319, 0], ["Ni", "4j", 0, 0.168, 0.5], ["Cu", "2c", 0.5, 0, 0.5]]}}, "values": {"formation_energy_eV_per_atom": 0.04, "energy_above_hull_meV_per_atom": 40, "cohesive_energy_eV_per_atom": 4.49, "band_gap_eV": 0.0, "states_at_fermi_level_per_eV_per_atom": 1.18, "unenhanced_sommerfeld_coefficient_mJ_per_K2_per_mol_of_atoms": 2.79, "density_g_per_cm3": 9.28, "volume_Å3_per_atom": 10.64, "magnetic_order": "ferromagnetic", "kind_of_order_is_decided_in_this_method": true, "net_moment_μB_per_formula_unit": 3.31, "dimensions_of_bonding": 3, "is_polar": false, "nearest_neighbours_Å": {"Ni–Ni": 2.44, "Ni–Cu": 2.47}, "neighbours": {"Ni1": "4 Cu at 2.47 Å and 8 Ni (4 at 2.47 and 4 at 2.48 Å) [cuboctahedron]", "Ni2": "10 Ni (2 at 2.44, 2 at 2.45 and 6 at 2.47 Å) and 2 Cu at 2.48 Å [cuboctahedron]", "Ni3": "10 Ni (4 at 2.44, 4 at 2.47 and 2 at 2.48 Å) and 2 Cu at 2.48 Å [cuboctahedron]", "Cu": "12 Ni (4 at 2.47 and 8 at 2.48 Å) [cuboctahedron]"}, "shortest_distances_of_other_pairs_Å": {"Cu–Cu": 3.5}, "lowest_mixture_of_other_formulas": [{"formula": "Ni", "share_of_atoms": 0.833}, {"formula": "Cu", "share_of_atoms": 0.167}], "energy_above_that_mixture_meV_per_atom": 40}, "notes_on_the_results": {"notes": ["Another structure of this formula, one from Alexandria in space group P4/mmm, lies 16 meV per atom below the crystal. That structure has a formation energy of 0.024 eV per atom and 10.7 Å³ per atom, and is listed with 6 atoms in its primitive cell. On its own mesh of k-points, that structure's gap is zero in r²SCAN."]}, "run_times": {"relaxation_and_ground_state": ["The learned potential PET-OMat, first guess at the structure, which DFT may not use (6 atoms): 9 s on 4 vCPUs (AMD EPYC).", "r²SCAN single point, 19 runs: from 8 s (6 atoms, 480 k-points, light settings) to 65 s (12 atoms, 300 k-points, spin-polarised, light settings) on 4 vCPUs, summing to 8.7 min.", "r²SCAN single point, 7 runs (12 atoms, spin-polarised): from 12 s (240 k-points, light settings) to 29 s (270 k-points, light settings) on 16 vCPUs, summing to 2.1 min.", "r²SCAN relaxation, 3 runs (spin-polarised, 5 steps): from 10 s (6 atoms, 576 k-points) to 25 s (12 atoms, 288 k-points) on 16 vCPUs (AMD EPYC), summing to 51 s.", "r²SCAN single point, 6 runs (12 atoms, spin-polarised, light settings): from 24 s (240 k-points) to 4.0 min (300 k-points) on 16 vCPUs (AMD EPYC), summing to 11 min.", "r²SCAN single point with band energies (6 atoms, 1,344 k-points, bands at 532 k-points, spin-polarised): 14 s on 16 vCPUs (AMD EPYC).", "Together these used 4.4 vCPU-hours."]}}